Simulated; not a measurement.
{"formula": "AgCrO4", "space_group": "P2_1/c", "property": "relaxed structure and formation energy", "method": {"name": "r²SCAN", "program": "dft", "known_error": "On oxides and halides in our tests, it missed measured formation enthalpies by 0.07 eV per atom and volumes by 1% on average. Its competing phases and elements may have used any of our builds. Put on one zero, their energies agreed within 0.13 meV per atom in nine of ten, but about one magnetic run in fifty ended in another state."}, "notes": ["A learned potential took the relaxation's first steps, and DFT finished it. No distortion of lower symmetry was looked for, except any that an order of spins or orbitals brings, so the crystal may be unstable against one.", "The hull is built from a list of measured and predicted phases of these elements, in the same method. Most of those were relaxed by a learned potential and then loosely by DFT, which in a few left the potential's cell as it was.", "In our tests the cohesive energies of 22 transition metals missed by 0.4 eV per atom on average, and a compound carries its elements' errors in proportion.", "A label such as O1 counts that element's sites, in the structure's order.", "The formation energy is relative to fcc Ag, antiferromagnetic bcc Cr and O₂ molecules."], "values": {"formation_energy_eV_per_atom": -1.175, "energy_above_hull_meV_per_atom": 92, "cohesive_energy_eV_per_atom": 4.13, "band_gap_eV": 1.01, "gap_is_direct": false, "least_direct_gap_eV": 1.15, "density_g_per_cm3": 4.43, "volume_Å3_per_atom": 13.98, "magnetic_order": "none", "dimensions_of_bonding": 3, "is_polar": false, "nearest_neighbours_Å": {"O–O": 1.42, "Cr–O": 1.62, "Ag–O": 2.25}, "neighbours": {"Ag": "6 O at 2.25 to 2.63 Å", "Cr": "4 O (2 at 1.62, 1 at 1.63 and 1 at 1.79 Å) [CrO₄ tetrahedron, uneven bonds, angles 101 to 114°]", "O1": "1 Cr at 1.62 Å and 2 Ag at 2.25 and 2.63 Å", "O2": "1 Cr at 1.62 Å and 2 Ag at 2.35 and 2.55 Å", "O3": "1 Cr at 1.63 Å and 2 Ag at 2.30 and 2.41 Å", "O4": "1 O at 1.42 Å and 1 Cr at 1.79 Å (O–O–Cr 103°)"}, "shortest_distances_of_other_pairs_Å": {"Ag–Cr": 3.39, "Ag–Ag": 3.59, "Cr–Cr": 3.85}, "lowest_mixture_of_other_formulas": [{"formula": "Ag2Cr2O7", "space_group": "P-1", "share_of_atoms": 0.917, "formation_energy_eV_per_atom": -1.38, "structure_is_from": "the Materials Project"}, {"formula": "O2", "space_group": "C2/m", "share_of_atoms": 0.083, "formation_energy_eV_per_atom": -0.028, "structure_is_from": "the Materials Project"}], "energy_above_that_mixture_meV_per_atom": 92}, "structure": {"cell": {"a": 5.098, "b": 9.093, "c": 7.647, "beta": 108.88}, "sites": [["Ag", "4e", 0.0163, 0.1954, 0.472], ["Cr", "4e", 0.3824, 0.5152, 0.7345], ["O", "4e", 0.1995, 0.6531, 0.7623], ["O", "4e", 0.2184, 0.1401, 0.2146], ["O", "4e", 0.3083, 0.0064, 0.6122], ["O", "4e", 0.4217, 0.5602, 0.5166]], "relaxed_in": "r²SCAN", "before_relaxation": {"source": "a calculated one from the Alexandria database", "space_group": "P2_1/c", "cell": {"a": 5.421, "b": 9.155, "c": 8.132, "beta": 113.51}, "sites": [["Ag", "4e", 0.0466, 0.1873, 0.4457], ["Cr", "4e", 0.3886, 0.5129, 0.7231], ["O", "4e", 0.2103, 0.6501, 0.7449], ["O", "4e", 0.2261, 0.1435, 0.198], ["O", "4e", 0.3059, 0.0033, 0.6117], ["O", "4e", 0.4244, 0.5586, 0.5163]]}}, "notes_on_the_results": {"notes": ["Through its 6 O, Ag shares edges with 3 Ag, and corners with 6 Cr. Through its 4 O, Cr shares corners with 6 Ag.", "Another structure of this formula, one from the Materials Project in space group Cmcm, lies 39 meV per atom below the crystal. That structure has a formation energy of −1.214 eV per atom and 13.9 Å³ per atom, and is listed with 12 atoms in its primitive cell. On its own mesh of k-points, that structure's gap is zero in r²SCAN (a full calculation may find another magnetic order, and a gap that differs by about 1 eV).", "No lower state came from starting with parallel or opposed spins.", "The band gap is indirect, from a point near k = (0.28, 0.44, −0.55) to Γ. The least direct gap lies at a point near k = (0.06, 0, −0.15). Here k is in the reciprocal axes of the conventional cell.", "At its size, the gap in r²SCAN is typically 20 to 40% too narrow, by our tests, and can be under half the real one."]}, "run_times": {"relaxation_and_ground_state": ["The learned potential PET-OMat, first guess at the structure, which DFT may not use (24 atoms): 15 s on 4 vCPUs (AMD EPYC).", "r²SCAN single point, 8 runs (24 atoms): from 12 s to 30 s (both of those: 48 k-points, spin-polarised, light settings) on 16 vCPUs (Intel Xeon), summing to 2.9 min.", "r²SCAN single point, 2 runs (24 atoms, 20 k-points, light settings): 12 s and 28 s (spin-polarised) on 4 vCPUs (Intel Xeon).", "r²SCAN relaxation, 2 runs (24 atoms): 15 s (60 k-points, 2 steps) and 42 s (48 k-points, 10 steps) on 16 vCPUs (Intel Xeon).", "r²SCAN single point with band energies, 3 runs (24 atoms, 36 k-points): from 13 s (bands at 15 k-points) to 24 s (bands at 93 k-points) on 16 vCPUs (Intel Xeon), summing to 58 s.", "Together these used 80 vCPU-minutes."]}}